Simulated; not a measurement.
{"formula": "Sr3LaMn2Ti2O12", "space_group": "P1", "property": "band gap and magnetic moments under pressure", "method": {"name": "r²SCAN+U (U = 1.7 eV on Mn and 1.4 eV on Ti), from cells of slightly less and more volume with the shape and atoms relaxed, at 0 K", "program": "dft", "known_error": "In our tests of r²SCAN on nine mostly stiff crystals without moments, the gap's dE/d ln V was on average 1.0 eV from the measured one and its dE/dP 7 meV per GPa, though a soft crystal's error per GPa can be many times that, and those tests say nothing of a magnet's slopes."}, "notes": ["The remaining notes are on the crystal's structure and ground state.", "In our tests on oxides, the gap in r²SCAN with a U missed measured ones by 0.5 eV on average, and was about as often too wide as too narrow.", "r²SCAN+U can choose the wrong magnetic order, or give one to a crystal that really has none."], "caution": "The crystal's structure or ground state is in some doubt; see the notes after the results.", "structure": {"cell": {"a": 5.432, "b": 5.53, "c": 9.45, "alpha": 74.76, "beta": 73.45, "gamma": 60.73}, "sites": [["Sr", "1a", 0, 0, 0], ["Sr", "1a", 0.2491, 0.2543, 0.2511], ["Sr", "1a", 0.7498, 0.7519, 0.7455], ["La", "1a", 0.4994, 0.5058, 0.4966], ["Mn", "1a", 0.1235, 0.1271, 0.6229], ["Mn", "1a", 0.8724, 0.8827, 0.3745], ["Ti", "1a", 0.3743, 0.3755, 0.871], ["Ti", "1a", 0.6243, 0.6287, 0.1221], ["O", "1a", 0.014, 0.5139, 0.014], ["O", "1a", 0.0572, 0.9756, 0.4846], ["O", "1a", 0.2043, 0.2622, 0.7608], ["O", "1a", 0.2313, 0.7418, 0.2407], ["O", "1a", 0.2707, 0.7248, 0.7478], ["O", "1a", 0.5017, 0.9928, 0.9986], ["O", "1a", 0.5138, 0.0403, 0.5105], ["O", "1a", 0.5438, 0.477, 0.9903], ["O", "1a", 0.7013, 0.7793, 0.2677], ["O", "1a", 0.7381, 0.23, 0.7297], ["O", "1a", 0.749, 0.2656, 0.2568], ["O", "1a", 0.9784, 0.5251, 0.4941]], "relaxed_in": "r²SCAN+U (U = 1.7 eV on Mn and 1.4 eV on Ti)", "starting_structure": "a calculated one from the Materials Project"}, "values": {"gap_slope_with_pressure_meV_per_GPa": -17.6, "gap_slope_with_log_volume_eV": 3.1, "least_direct_gap_slope_with_log_volume_eV": 3.1, "log_moment_slope_with_log_volume": 0.32, "hydrostatic_bulk_modulus_GPa": 176}, "ground_state": {"method": "r²SCAN+U", "program": "dft", "energy_above_hull_meV_per_atom": 10, "band_gap_eV": 1.08, "magnetic_order": "antiferromagnetic"}, "notes_on_the_results": {"notes": ["With 2% less and more volume (steps of 0.02 in ln V), and the shape and atoms relaxed, in the same magnetic order, the pressure changes by +3.72 and −3.32 GPa, which is a bulk modulus of 176 GPa. Each 1% of volume changes a by 0.32%, b by 0.34% and c by 0.33%, and the angles too.", "The r²SCAN+U gap changes by −60 meV when squeezed and by +63 meV when stretched, so dE/d ln V is 3.10 eV and dE/dP is −17.6 meV per GPa.", "The gap stays direct, so the least direct gap has nearly the same slope.", "The integral of the spin density's size, which is 0.38 μB per atom, changes by −0.63% when squeezed and by +0.65% when stretched, so d ln m/d ln V is 0.32.", "The remaining notes are on the crystal's structure and ground state.", "The crystal's relaxation began in space group Cm with 20 atoms in the primitive cell, and didn't keep that symmetry.", "The pattern of the opposed spins is in doubt, since the order that was lowest in rougher runs seems to lack a change of structure by which the ground state gained."]}, "run_times": {"this_property": ["r²SCAN+U relaxation in a fixed cell, 9 runs (40 atoms, 96 k-points, spin-polarised): from 5.5 min (5 steps) to 11 min (8 steps) on 16 vCPUs (Intel Xeon), summing to 75 min.", "r²SCAN+U single point with band energies, 3 runs (40 atoms, 96 k-points, bands at 48 k-points, spin-polarised): 3.3 to 6.3 min each on 16 vCPUs (Intel Xeon), summing to 14 min.", "Together these used 24 vCPU-hours."]}}